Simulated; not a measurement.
{"formula": "YMnO3", "space_group": "P6_3cm", "property": "piezoelectric response", "method": {"name": "r²SCAN+U (U = 1.7 eV on Mn), from the Berry phases and stresses of strained cells, the Born charges and the vibrations at Γ, at 0 K, with those charges from Berry phases, and with the electronic permittivity in HSE06, in its magnetic order and averaged over that order's domains", "program": "dft", "known_error": "In our tests of r²SCAN on three crystals like wurtzite, d₃₃ was 2 to 20% from the measured one, and a soft crystal's coefficients, or those whose electrons' and atoms' parts largely cancel, can be much further off; none of those tests was on a magnet."}, "notes": ["Perturbation theory here doesn't take r²SCAN with spin, so the electronic permittivity, on which k² and g rest in part, is HSE06's. In our tests HSE06's electronic permittivity was 5% below the measured one in MnO, and 7 to 25% below PBEsol+U's in four oxides.", "The coefficients are the independent ones of one structural domain, in Voigt's notation, with x along a and y in the plane of a and b. e is for a held strain, and d for a free crystal. Both change sign in the inverted crystal.", "The remaining notes are on the crystal's structure and ground state.", "In our tests on oxides, the gap in r²SCAN with a U missed measured ones by 0.5 eV on average, and was about as often too wide as too narrow.", "r²SCAN+U can choose the wrong magnetic order, or give one to a crystal that really has none."], "caution": "Some of these results are doubtful; see the notes after them.", "structure": {"cell": {"a": 6.138, "c": 11.446}, "sites": [["Y", "2a", 0, 0, 0], ["Y", "4b", "1/3", "2/3", 0.044], ["Mn", "6c", 0.3338, 0, 0.2753], ["O", "2a", 0, 0, 0.2986], ["O", "4b", "1/3", "2/3", 0.2561], ["O", "6c", 0.3066, 0, 0.1122], ["O", "6c", 0.3596, 0, 0.4383]], "relaxed_in": "r²SCAN+U (U = 1.7 eV on Mn)", "starting_structure": "a measured one from the Crystallography Open Database"}, "values": {"largest_longitudinal_e_C_per_m2": 0.37, "largest_longitudinal_d_pC_per_N": 1.6, "largest_shear_d_pC_per_N": 3.9, "size_of_hydrostatic_d_pC_per_N": 0.4, "largest_longitudinal_g_mV_m_per_N": 10.7, "largest_thickness_coupling_k2_percent": 0.3, "largest_shear_thickness_coupling_k2_percent": 0.8, "largest_clamped_film_e31f_C_per_m2": 0.34, "largest_harvesting_figure_GPa": 0.72, "e_C_per_m2": {"e15": 0.39, "e31": 0.02, "e33": 0.25}, "d_pC_per_N": {"d15": 3.9, "d31": -0.3, "d33": 1.0}, "elastic_constants_GPa": {"C11": 228, "C12": 112, "C13": 128, "C33": 326, "C44": 101}}, "measured": ["Measured: C11 185 GPa (hexagonal, single crystal, 4 K, pulsed-echo ultrasound).", "Measured: C33 298 GPa (hexagonal, single crystal, 4 K, pulsed-echo ultrasound).", "Measured: C44 98.6 GPa (hexagonal, single crystal, 4 K, pulsed-echo ultrasound)."], "ground_state": {"method": "r²SCAN+U", "program": "dft", "energy_above_hull_meV_per_atom": 0, "magnetic_order": "ferrimagnetic", "kind_of_order_is_decided_in_this_method": false}, "notes_on_the_results": {"notes": ["The longitudinal e is largest in size along any direction 46° from c, at +0.37 C/m². Of that, +0.03 comes from the electrons with the atoms held, and +0.34 from the atoms' shifts, to which the vibration at 245 cm⁻¹ (64% O and 32% Y, by kinetic energy) gives +0.23.", "A plate's most nearly longitudinal thickness vibration has a coupling k² of up to 0.3%, with the plate's normal along any direction 50° from c. Along it, the static permittivity with the cell held is 17.5, and the stiffness against stretching is 294 GPa. A shear thickness vibration's k² is up to 0.8%, with the normal along any direction normal to c. Its motion is along (x, y, z) = (0.00, 0.00, 1.00) if the normal lies along x, with an e of 0.39 C/m² in size and a stiffness at zero field of 101 GPa. The static permittivity along that normal is 19.9.", "In a film that its substrate holds in the plane, the transverse coefficient e₃₁,f, which is the charge on its faces for a stretch in the plane, is up to 0.34 C/m² in size, with the film's normal along any direction 53° from c. With that normal, e₃₁,f is −0.34 C/m² for a stretch along (x, y, z) = (−0.60, 0.00, 0.80) if the normal lies between x and z, against −0.13 for one across that. Of the −0.34, −0.06 comes from the electrons with the atoms held, and −0.28 from the atoms' shifts, to which the vibration at 245 cm⁻¹ (64% O and 32% Y, by kinetic energy) gives −0.33. The harvesting figure e₃₁,f²/ε is up to 0.72 GPa, with the normal along any direction 52° from c, where the film's relative permittivity is 17.8.", "In size, the largest longitudinal d is 1.6 pC/N, along any direction 47° from c. The largest voltage coefficient g of a plate with electrodes on its faces, which is d over the free crystal's permittivity, both along its normal, is 10.7 mV m/N, along any direction 40° from c. The largest shear coefficient of any cut is 3.9 pC/N in size, with the field along any direction normal to c, and the shear in a plane that contains the field. The hydrostatic coefficient, which is the polarisation that an equal pressure on all sides gives, is 0.4 pC/N in size. For a field along the polar axis, in whichever sense gives the larger result, the least of the three principal strain coefficients is −0.4 pC/N. That is no further from zero than its error of 0.8 pC/N, so its sign isn't settled.", "For comparison, the crystal was relaxed again and calculated wholly in PBEsol, with a U of 3.9 eV on Mn. Its volume there is 0.9% smaller. Its gap on the k-mesh is then 1.12 eV. That gives a largest longitudinal e of 0.39 C/m² and d of 1.8 pC/N. That relaxation, and any run in PBEsol with phonons or Berry phases, count in this record's times, but not in its values.", "The remaining notes are on the crystal's structure and ground state.", "The magnetic order is undecided, since the lowest states are too close to rank with confidence.", "The gap depends on the order: in r²SCAN+U and on the same k-points, another state, with opposed spins and no net moment, has a gap that is 0.06 eV wider."]}, "run_times": {"this_property": ["r²SCAN+U finite-difference Γ-point phonons with their ground state (30 atoms, 75 k-points, spin-polarised): 18 min on 16 vCPUs (AMD EPYC).", "r²SCAN+U single point with Berry-phase polarisation, 58 runs (30 atoms, spin-polarised): from 30 s to 1.7 min (both of those: 144 k-points) on 16 vCPUs (AMD EPYC), summing to 68 min.", "HSE06 single point (30 atoms, 24 k-points, spin-polarised): 7.9 min on 16 vCPUs (AMD EPYC).", "HSE06 DFPT permittivity and Born charges with their ground state (30 atoms, 24 k-points, further k-points of its own for the field's response, spin-polarised): 13 min on 32 vCPUs (AMD EPYC).", "PBEsol+U single point, 2 runs (30 atoms, 32 k-points, spin-polarised): 31 to 34 s each on 4 vCPUs (AMD EPYC).", "PBEsol+U single point (30 atoms, 108 k-points, spin-polarised): 26 s on 16 vCPUs (AMD EPYC).", "PBEsol+U search for the lowest filling of the orbitals (30 atoms, 12 k-points, spin-polarised, light settings): 24 s on 4 vCPUs (AMD EPYC).", "PBEsol+U relaxation (30 atoms, 32 k-points, spin-polarised, 6 steps): 28 s on 16 vCPUs (AMD EPYC).", "PBEsol+U single point with band energies, 2 runs (30 atoms, 108 k-points, spin-polarised): 26 s (bands at 5 k-points) and 40 s (bands at 50 k-points) on 16 vCPUs (AMD EPYC).", "PBEsol+U DFPT Γ-point phonons, permittivity and Born charges with their ground state (30 atoms, 75 k-points, further k-points of its own for the field's response, spin-polarised): 7.5 min on 16 vCPUs (AMD EPYC).", "PBEsol+U single point with Berry-phase polarisation, 7 runs (30 atoms, 108 k-points, spin-polarised): 22 to 42 s each on 16 vCPUs (AMD EPYC), summing to 4.1 min.", "Together these used 35 vCPU-hours."]}}